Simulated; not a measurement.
{"formula": "LuBiO4", "space_group": "C2/c", "property": "phonon spectrum", "method": {"name": "harmonic phonons by finite displacements in r²SCAN", "program": "The DFT code for the forces and phonopy 4.13 for the interpolation, with our own scripts for the force constants and sums", "known_error": "In our tests of r²SCAN on insulators without moments, the highest optical frequency at Γ, without any longitudinal shift, was typically 1.3% from the measured one (91 crystals) and the entropy at 298 K 1.2% (62), with nine in ten within about 6 and 4%, but one soft polar mode was 30% too low."}, "notes": ["The force constants are from frozen waves at 9 distinct wavevectors, on a superlattice that is at least 13 Å across.", "The LO–TO splitting is from Born charges and ε∞ found by perturbation theory with r²SCAN.", "The sums over the modes are given whether or not the crystal survives to each temperature, and leave out anharmonicity and thermal expansion.", "An instability between the calculated wavevectors could be missed, as could a weak one to a uniform strain.", "The Debye temperature is that of a Debye spectrum with the same mean frequency, and can lie far from the usual one, which rests on the sound waves.", "The dispersion's lines are in the reciprocal axes of the conventional cell, and run from Γ up to the wave that doubles the primitive cell. A point with * is interpolated, which is least sure for the lowest branches, and can make a real mode imaginary. At ζ = 0 the longitudinal modes have their shift for that direction.", "Wavevectors q are in the reciprocal axes of the conventional cell. After ≡ comes the shortest equivalent one.", "The vibrations are calculated without spin–orbit coupling, which can shift them with such heavy atoms."], "values": {"has_imaginary_modes": false, "highest_frequency_cm-1": 663, "optical_frequencies_at_gamma_cm-1": [84, 98, 103, 113, 119, 133, 148, 165, 170, 182, 195, 200, 212, 250, 298, 300, 300, 358, 361, 371, 378, 388, 448, 466, 489, 535, 562, 575, 581, 607, 616, 636, 642], "frequencies_at_zone_boundary_cm-1": {"q = (1, 0, 0) ≡ (0, 1, 0)": [46, 53, 83, 84, 84, 102, 122, 128, 130, 132, 142, 152, 169, 195, 214, 248, 258, 274, 285, 305, 361, 367, 393, 419, 425, 442, 485, 495, 512, 576, 582, 589, 617, 633, 636, 643], "q = (1/2, 1/2, 1/2)": [48, 64, 86, 103, 107, 114, 118, 133, 143, 148, 158, 166, 201, 207, 237, 268, 280, 296, 311, 321, 325, 351, 383, 395, 441, 449, 467, 498, 548, 548, 587, 587, 592, 608, 641, 663], "q = (1/2, 1/2, 0)": [55, 72, 88, 90, 106, 112, 118, 139, 147, 147, 149, 170, 184, 201, 217, 225, 273, 302, 307, 336, 356, 356, 371, 404, 435, 446, 455, 493, 519, 576, 587, 591, 610, 614, 646, 646], "q = (0, 0, 1/2)": [73, 73, 88, 88, 101, 101, 116, 116, 151, 151, 186, 186, 211, 211, 275, 275, 307, 307, 323, 323, 333, 333, 405, 405, 433, 433, 475, 475, 550, 550, 571, 571, 608, 608, 648, 648], "q = (1, 0, 1/2)": [78, 78, 94, 94, 97, 97, 114, 114, 154, 154, 180, 180, 208, 208, 238, 238, 300, 300, 316, 316, 379, 379, 400, 400, 448, 448, 459, 459, 549, 549, 584, 584, 597, 597, 647, 647]}, "dispersion_cm-1": {"(ζ, 0, 0)": {"ζ = 0": [0, 0, 0, 84, 98, 103, 113, 119, 148, 165, 170, 182, 184, 200, 201, 212, 250, 298, 300, 300, 358, 371, 378, 388, 411, 448, 466, 535, 548, 562, 581, 607, 608, 616, 636, 642], "ζ = 1/2*": [55, 65, 87, 88, 107, 117, 124, 130, 147, 147, 153, 173, 179, 200, 216, 219, 280, 281, 323, 335, 346, 363, 390, 398, 435, 443, 454, 498, 512, 581, 586, 591, 609, 615, 642, 649], "ζ = 1": [46, 53, 83, 84, 84, 102, 122, 128, 130, 132, 142, 152, 169, 195, 214, 248, 258, 274, 285, 305, 361, 367, 393, 419, 425, 442, 485, 495, 512, 576, 582, 589, 617, 633, 636, 643]}, "(0, ζ, 0)": {"ζ = 0": [0, 0, 0, 84, 98, 107, 113, 119, 133, 148, 165, 170, 182, 195, 200, 239, 274, 298, 300, 300, 358, 361, 378, 388, 448, 466, 487, 489, 536, 562, 575, 591, 616, 632, 636, 642], "ζ = 1/2*": [31, 33, 67, 91, 91, 101, 104, 117, 137, 138, 160, 161, 181, 196, 206, 242, 267, 284, 291, 328, 340, 361, 368, 414, 444, 452, 487, 493, 521, 574, 575, 591, 616, 632, 637, 642], "ζ = 1": [46, 53, 83, 84, 84, 102, 122, 128, 130, 132, 142, 152, 169, 195, 214, 248, 258, 274, 285, 305, 361, 367, 393, 419, 425, 442, 485, 495, 512, 576, 582, 589, 617, 633, 636, 643]}, "(0, 0, ζ)": {"ζ = 0": [0, 0, 0, 84, 98, 103, 113, 125, 148, 149, 170, 174, 182, 200, 212, 242, 250, 298, 300, 300, 358, 370, 371, 388, 389, 448, 466, 535, 555, 562, 581, 607, 613, 616, 636, 642], "ζ = 1/4": [46, 55, 82, 92, 101, 112, 114, 123, 130, 159, 167, 182, 198, 203, 243, 266, 287, 288, 306, 306, 346, 359, 382, 405, 406, 443, 467, 509, 550, 560, 572, 595, 610, 611, 645, 645], "ζ = 1/2": [73, 73, 88, 88, 101, 101, 116, 116, 151, 151, 186, 186, 211, 211, 275, 275, 307, 307, 323, 323, 333, 333, 405, 405, 433, 433, 475, 475, 550, 550, 571, 571, 608, 608, 648, 648]}}, "density_of_states": {"bin_width_cm-1": 40, "percent_of_modes": [1, 5, 13, 10, 7, 5, 5, 7, 5, 6, 4, 6, 3, 2, 9, 5, 5]}, "mean_frequency_cm-1": 321, "mean_frequency_by_element_cm-1": {"Lu": 129, "Bi": 147, "O": 413}, "debye_temperature_of_the_mean_frequency_K": 616, "widest_gap_cm-1": 0, "zero_point_energy_meV_per_atom": 59.7, "vibrational_free_energy_meV_per_atom": {"50 K": 59, "100 K": 57, "200 K": 46, "298 K": 27, "600 K": -70, "1000 K": -254}, "vibrational_entropy_J_per_K_mol_atoms": {"50 K": 2.0, "100 K": 6.5, "200 K": 15.2, "298 K": 22.5, "600 K": 37.8, "1000 K": 50.0}, "isochoric_heat_capacity_J_per_K_mol_atoms": {"50 K": 4.1, "100 K": 9.2, "200 K": 16.2, "298 K": 19.8, "600 K": 23.4, "1000 K": 24.4}, "isochoric_specific_heat_at_298_K_J_per_g_K": 0.266, "mean_on_site_force_constant_N_per_m": {"Lu": 209, "Bi": 423, "O": 184}, "rms_displacement_along_one_axis_at_298_K_Å": {"Lu": 0.067, "Bi": 0.065, "O": 0.084}, "rms_displacement_along_one_axis_at_0_K_Å": {"Lu": 0.03, "Bi": 0.028, "O": 0.057}, "rms_displacement_by_axis_at_298_K_Å": {"Lu": {"a": 0.066, "b": 0.067, "c": 0.069}, "Bi": {"a": 0.061, "b": 0.069, "c": 0.057}, "O": {"a": 0.085, "b": 0.079, "c": 0.089}}}, "structure": {"cell": {"a": 7.169, "b": 10.979, "c": 5.201, "beta": 131.8}, "sites": [["Lu", "4e", 0, 0.134, 0.25], ["Bi", "4e", 0, 0.6065, 0.25], ["O", "8f", 0.1824, 0.2807, 0.672], ["O", "8f", 0.248, 0.0279, 0.761]], "relaxed_in": "r²SCAN", "starting_structure": "a calculated one from the Open Quantum Materials Database"}, "ground_state": {"method": "r²SCAN", "program": "dft", "energy_above_hull_meV_per_atom": 0, "magnetic_order": "none"}, "notes_on_the_results": {"notes": ["The optical frequencies at Γ are without the shift of the longitudinal modes, which takes none above the highest.", "The zone's boundary is listed only where a wave doubles the cell. The softest mode there has 49% of its kinetic energy on Bi, 40% on Lu and 11% on O, and moves the atoms mostly along a. O moves furthest.", "The spectrum has no gap wider than 6 cm⁻¹.", "The remaining notes are on the crystal's structure and ground state.", "At its size, the gap in r²SCAN is typically 20 to 40% too narrow, by our tests, and can be under half the real one."]}, "run_times": {"this_property": ["r²SCAN single point, 121 runs: from 14 s (12 atoms, 384 k-points) to 4.2 min (48 atoms, 96 k-points) on 16 vCPUs, summing to 2.6 h.", "r²SCAN DFPT permittivity and Born charges with their ground state (12 atoms, 144 k-points, further k-points of its own for the field's response): 2.5 min on 16 vCPUs (Intel Xeon).", "phonopy, phonon spectrum and thermal properties from given force constants (12 atoms): 19 s on 4 vCPUs (Intel Xeon).", "phonopy, phonon density of states from given force constants (12 atoms): 9 s on 4 vCPUs (Intel Xeon).", "phonopy, phonon dispersion from given force constants (12 atoms): 1 s on 4 vCPUs (Intel Xeon).", "Together these used 43 vCPU-hours."]}}